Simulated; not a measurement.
{"material": "amorphous SiO₂/largely crystalline HfO₂ with an oxide layer of 50% Ce and 50% Sc", "family": "dipole layers between amorphous silica and largely crystalline hafnia", "design": {"dopant": "Sc", "codopant": "Ce", "share": 50}, "added_cations_1e14_per_cm2": {"Ce": 3.63, "Sc": 3.63}, "method": "Learned potentials made this structure. NEP89 quenched the two films, and PET-MAD relaxed them, and then, with every mass set to 25 u, melted the middle of the stack at 5000 K, held it at 3200 K for 4.5 ps, cooled it to 1400 K in 9 ps and then to 100 K, and relaxed it. r²SCAN at 500 eV (PAW, Γ point, dipole correction) then relaxed it for up to 12 steps, towards 0.12 eV/Å. Atoms tagged 0 stayed where the potentials put them, and those tagged 2 moved as one body. The undoped stacks' and crystalline oxides' values were calculated beforehand in the DFT code, with the same PAW files. A threshold shift is the vacuum step of a blank, which is the same stack with a layer of HfO₂, less this stack's.", "check_against_measurements": "This method missed its check: for six elements, differences between mean shifts were 0.32 V off, where 0.25 was allowed and predicting no change gives 0.44. That supports a large change's direction, and not its size. The other quantities are unchecked. No measured shift was compared for Ce. Measured with Sc alone, in other stacks: −0.05 V for a whole film of its oxide, with fixed charge taken out (Adachi et al., ECS Transactions 11(4), 157, 2007).", "limits": "There is no silicon channel, gate metal or fixed charge, and the layer was put at the interface by hand. The potentials have no explicit long-range electrostatics. PET-MAD's energies favour large dipoles more than r²SCAN's do, so it probably exaggerates differences between layers. The slab's free faces can set its gap. The melt's height is fixed by an assumed volume for each oxide, which the added thickness mostly repeats.", "note": "This is one small glass. Its step scatters from glass to glass by 0.6 to 1.2 V, depending on the layer, so only the mean of many is a prediction. A state's shares are as the DFT code divides it among the atoms, and another division would give other shares.", "zero_of_the_shifts": "The blank only adds HfO₂ to HfO₂, which should shift nothing, yet its vacuum step lies 0.26 ± 0.05 V from that of the stack with no layer, for an unknown cause. So the zero of these shifts is unsure by about that much, and those from the blank were mostly more negative than the measured ones.", "threshold_shift_of_all_cells_V": {"mean": -0.417, "standard_error": 0.062, "cells": 126, "mean_from_the_stack_with_no_layer": -0.152}, "r2SCAN": {"vacuum_step_hafnia_less_silica_eV": -0.8, "slab_gap_eV": 1.079, "highest_filled_state_shares": {"Si": 0.0, "O": 0.95, "Hf": 0.05, "Ce": 0.0, "Sc": 0.0}, "lowest_empty_state_shares": {"Si": 0.0, "O": 0.03, "Hf": 0.0, "Ce": 0.96, "Sc": 0.0}, "threshold_shift_V": -1.113, "largest_force_left_eV_per_angstrom": 0.1, "dopants": {"Ce": {"effective_coordination_number": 4.75, "oxygen_bond_angstrom": 2.209, "share_of_its_oxygens_on_Si": 0.35, "share_of_its_oxygens_on_Hf": 0.6}, "Sc": {"effective_coordination_number": 5.23, "oxygen_bond_angstrom": 2.091, "share_of_its_oxygens_on_Si": 0.17, "share_of_its_oxygens_on_Hf": 0.78}}, "Si_O_Si_bridges": 43, "oxygens_on_one_Si": 10, "O_O_bonds": 0}, "structure_from_the_learned_potentials": {"cell_angstrom": [10.5, 10.5, 29.0], "elements": "Si Si O O O O Si Si O Si Si Si O O Si O O O O O Si Si Si O Si Si O O Si Si O Si O O O O O Si Si O O O O O O O O O O O Si O Si O O O Si O O O Si O O O O O O O O Si Si O O O O O O O O Hf Hf O Hf Hf O O Hf O O Hf Hf O O O Hf O O O O O O O Hf O O Hf Hf Hf Hf O O Hf Hf O O O Hf Hf O O O O O O Hf O O Hf Hf O O O O Hf O O Hf O O O Hf O Hf O O Ce Sc O O O O Sc O Ce O Ce Sc O Sc O O O O O Ce O", "tags": "0101000101110111110101010110000011101111000110111011010110100001100110101222221122222221122112121212111111122221122122211121221212122111112211111111111111111111111111", "positions_angstrom": [[0.085, 1.847, 6.239], [0.715, 9.65, 9.688], [5.733, 1.923, 8.902], [1.303, 2.263, 11.329], [9.48, 2.924, 5.608], [9.494, 8.159, 6.179], [8.336, 3.964, 6.235], [2.978, 9.147, 15.192], [6.788, 7.422, 5.949], [2.539, 1.573, 10.533], [6.863, 2.112, 10.024], [4.216, 8.618, 12.542], [6.843, 3.628, 5.66], [3.381, 9.591, 13.646], [2.214, 7.301, 10.423], [4.88, 5.419, 11.438], [2.338, 5.771, 10.967], [10.436, 9.683, 13.093], [8.656, 5.58, 6.13], [0.902, 8.24, 10.538], [0.212, 9.227, 6.53], [10.342, 2.885, 11.524], [4.4, 2.756, 8.507], [10.089, 3.995, 12.652], [8.275, 7.118, 6.611], [6.863, 7.579, 9.372], [1.897, 0.289, 9.702], [4.267, 8.167, 5.168], [3.259, 9.254, 5.918], [3.869, 7.798, 8.286], [1.657, 8.867, 5.807], [5.261, 3.991, 5.921], [6.634, 0.984, 11.14], [7.02, 6.239, 10.256], [2.857, 7.51, 15.148], [4.216, 2.88, 5.296], [4.364, 9.214, 16.074], [6.825, 9.899, 11.357], [1.926, 6.313, 14.496], [3.35, 2.809, 9.754], [1.594, 2.156, 5.69], [10.28, 0.24, 6.043], [2.362, 7.375, 8.714], [5.234, 7.891, 9.228], [2.734, 2.101, 14.861], [8.092, 7.309, 8.231], [8.258, 1.683, 9.329], [3.561, 0.904, 11.567], [6.763, 3.597, 10.695], [3.715, 9.208, 7.488], [6.466, 5.122, 11.289], [9.955, 10.289, 10.48], [5.203, 6.975, 5.847], [7.296, 5.247, 12.669], [8.313, 3.641, 7.815], [8.097, 9.769, 12.385], [9.556, 0.007, 12.042], [0.012, 2.103, 7.841], [9.392, 1.644, 12.161], [4.516, 6.73, 7.287], [3.172, 1.799, 5.967], [5.078, 5.465, 5.221], [3.427, 1.845, 7.578], [0.707, 7.01, 13.688], [9.906, 3.451, 10.045], [3.462, 0.288, 5.411], [4.916, 3.97, 7.534], [3.53, 3.474, 12.326], [7.282, 8.967, 10.115], [9.313, 2.744, 8.709], [3.41, 5.044, 12.037], [0.502, 9.185, 8.149], [8.398, 2.462, 20.21], [4.425, 4.252, 22.019], [1.948, 2.496, 23.777], [4.757, 6.002, 23.831], [10.007, 2.494, 23.832], [1.948, 5.999, 23.778], [3.143, 9.533, 20.167], [0.025, 5.77, 17.152], [3.314, 9.498, 22.304], [7.197, 9.5, 23.776], [5.902, 7.748, 23.406], [0.65, 4.244, 23.407], [4.424, 0.75, 22.02], [1.897, 7.749, 21.818], [0.65, 7.745, 23.406], [2.94, 5.58, 13.496], [1.456, 5.454, 15.756], [0.653, 0.745, 23.407], [8.565, 9.497, 22.304], [8.344, 9.502, 20.246], [5.688, 4.415, 19.154], [9.677, 0.746, 22.019], [4.37, 5.947, 18.526], [7.147, 7.745, 21.819], [0.551, 2.48, 19.735], [1.948, 9.497, 23.777], [6.278, 2.368, 14.005], [7.199, 6.0, 23.779], [0.559, 7.72, 17.612], [9.278, 6.135, 15.528], [7.605, 4.199, 19.546], [0.624, 5.868, 19.269], [8.864, 2.458, 15.699], [1.659, 7.668, 19.48], [1.687, 4.17, 19.646], [3.313, 6.001, 22.304], [5.9, 0.748, 23.407], [4.756, 9.498, 23.831], [7.195, 2.497, 23.776], [6.518, 2.336, 16.063], [0.256, 9.763, 17.218], [10.008, 5.995, 23.829], [1.897, 4.248, 21.821], [4.699, 2.582, 16.759], [8.564, 2.495, 22.305], [8.564, 5.996, 22.304], [4.754, 2.501, 23.832], [5.512, 0.977, 19.467], [3.112, 2.547, 20.239], [3.156, 7.643, 18.186], [9.675, 4.244, 22.02], [1.735, 9.824, 15.867], [3.314, 2.5, 22.304], [7.147, 0.747, 21.82], [5.359, 6.157, 16.765], [5.899, 4.249, 23.408], [9.544, 2.453, 17.521], [7.144, 4.249, 21.821], [8.226, 6.007, 20.188], [1.897, 0.75, 21.819], [9.675, 7.747, 22.017], [7.397, 7.801, 19.641], [8.134, 7.5, 17.802], [3.132, 4.177, 18.194], [7.469, 0.72, 19.514], [3.118, 1.027, 18.178], [4.426, 7.75, 22.018], [10.007, 9.495, 23.831], [1.747, 0.904, 19.704], [3.025, 5.964, 20.175], [7.636, 9.36, 16.64], [5.498, 7.371, 19.394], [9.443, 9.233, 15.745], [9.395, 7.958, 13.978], [5.101, 7.428, 15.26], [0.796, 9.639, 19.232], [0.737, 1.272, 17.32], [8.913, 0.294, 17.86], [6.636, 0.359, 15.962], [4.594, 2.62, 18.778], [4.882, 7.424, 13.35], [4.417, 9.609, 18.453], [7.094, 7.852, 15.334], [4.147, 1.772, 13.413], [2.395, 2.537, 16.712], [7.36, 2.422, 18.032], [7.493, 6.014, 16.504], [0.656, 3.797, 17.502], [6.626, 9.498, 18.421], [8.738, 4.651, 17.868], [5.453, 9.517, 12.054], [7.057, 4.335, 15.516], [8.267, 3.709, 13.843], [3.326, 8.152, 11.27]]}, "structure_after_r2SCAN": {"cell_angstrom": [10.5, 10.5, 29.0], "elements": "Si Si O O O O Si Si O Si Si Si O O Si O O O O O Si Si Si O Si Si O O Si Si O Si O O O O O Si Si O O O O O O O O O O O Si O Si O O O Si O O O Si O O O O O O O O Si Si O O O O O O O O Hf Hf O Hf Hf O O Hf O O Hf Hf O O O Hf O O O O O O O Hf O O Hf Hf Hf Hf O O Hf Hf O O O Hf Hf O O O O O O Hf O O Hf Hf O O O O Hf O O Hf O O O Hf O Hf O O Ce Sc O O O O Sc O Ce O Ce Sc O Sc O O O O O Ce O", "tags": "0101000101110111110101010110000011101111000110111011010110100001100110101222221122222221122112121212111111122221122122211121221212122111112211111111111111111111111111", "positions_angstrom": [[0.085, 1.847, 6.239], [0.739, 9.652, 9.68], [5.733, 1.923, 8.902], [1.339, 2.236, 11.314], [9.48, 2.924, 5.608], [9.494, 8.159, 6.179], [8.336, 3.964, 6.235], [3.147, 9.12, 15.169], [6.788, 7.422, 5.949], [2.573, 1.556, 10.516], [6.876, 2.138, 10.004], [4.284, 8.615, 12.482], [6.843, 3.628, 5.66], [3.468, 9.567, 13.611], [2.224, 7.299, 10.419], [4.906, 5.39, 11.349], [2.353, 5.766, 10.961], [10.472, 9.707, 13.078], [8.656, 5.58, 6.13], [0.917, 8.245, 10.541], [0.212, 9.227, 6.53], [10.4, 2.896, 11.499], [4.4, 2.756, 8.507], [10.16, 4.028, 12.604], [8.275, 7.118, 6.611], [6.878, 7.615, 9.368], [1.932, 0.274, 9.685], [4.267, 8.167, 5.168], [3.259, 9.254, 5.918], [3.869, 7.798, 8.286], [1.657, 8.867, 5.807], [5.261, 3.991, 5.921], [6.661, 1.043, 11.157], [7.068, 6.312, 10.301], [3.034, 7.486, 15.128], [4.216, 2.88, 5.296], [4.563, 9.192, 15.998], [6.864, 9.95, 11.321], [2.062, 6.326, 14.471], [3.355, 2.816, 9.748], [1.594, 2.156, 5.69], [10.28, 0.24, 6.043], [2.362, 7.375, 8.714], [5.247, 7.893, 9.22], [2.824, 2.054, 14.819], [8.092, 7.309, 8.231], [8.263, 1.676, 9.316], [3.613, 0.897, 11.534], [6.821, 3.633, 10.648], [3.715, 9.208, 7.488], [6.504, 5.145, 11.268], [9.989, 10.317, 10.469], [5.203, 6.975, 5.847], [7.301, 5.235, 12.664], [8.313, 3.641, 7.815], [8.128, 9.806, 12.352], [9.589, 0.03, 12.029], [0.012, 2.103, 7.841], [9.436, 1.67, 12.156], [4.516, 6.73, 7.287], [3.172, 1.799, 5.967], [5.078, 5.465, 5.221], [3.427, 1.845, 7.578], [0.876, 7.067, 13.659], [9.931, 3.447, 10.031], [3.462, 0.288, 5.411], [4.916, 3.97, 7.534], [3.565, 3.462, 12.301], [7.301, 9.03, 10.065], [9.313, 2.744, 8.709], [3.455, 5.028, 11.993], [0.502, 9.185, 8.149], [8.572, 2.444, 20.137], [4.604, 4.237, 21.956], [2.128, 2.482, 23.714], [4.936, 5.987, 23.768], [10.186, 2.479, 23.769], [2.128, 5.984, 23.715], [3.326, 9.511, 20.099], [0.163, 5.778, 17.133], [3.494, 9.484, 22.241], [7.376, 9.485, 23.713], [6.082, 7.733, 23.343], [0.83, 4.229, 23.344], [4.604, 0.735, 21.957], [2.076, 7.734, 21.755], [0.829, 7.73, 23.342], [3.063, 5.584, 13.466], [1.576, 5.467, 15.719], [0.832, 0.73, 23.344], [8.744, 9.482, 22.241], [8.516, 9.486, 20.176], [5.852, 4.396, 19.084], [9.856, 0.731, 21.956], [4.542, 5.935, 18.47], [7.327, 7.73, 21.756], [0.734, 2.473, 19.686], [2.128, 9.482, 23.714], [6.41, 2.346, 13.958], [7.378, 5.985, 23.715], [0.728, 7.718, 17.57], [9.431, 6.194, 15.471], [7.762, 4.185, 19.501], [0.804, 5.86, 19.216], [9.015, 2.447, 15.635], [1.844, 7.663, 19.428], [1.862, 4.158, 19.592], [3.493, 5.986, 22.241], [6.079, 0.733, 23.343], [4.936, 9.483, 23.768], [7.374, 2.482, 23.713], [6.665, 2.319, 16.032], [0.411, 9.753, 17.183], [10.187, 5.98, 23.766], [2.076, 4.233, 21.758], [4.835, 2.529, 16.683], [8.743, 2.48, 22.242], [8.744, 5.981, 22.241], [4.934, 2.486, 23.769], [5.676, 0.96, 19.389], [3.29, 2.536, 20.175], [3.332, 7.643, 18.119], [9.854, 4.229, 21.957], [1.934, 9.802, 15.884], [3.494, 2.485, 22.241], [7.326, 0.732, 21.757], [5.528, 6.168, 16.708], [6.079, 4.234, 23.344], [9.695, 2.45, 17.45], [7.324, 4.234, 21.758], [8.397, 5.987, 20.124], [2.076, 0.735, 21.756], [9.855, 7.732, 21.954], [7.568, 7.779, 19.589], [8.312, 7.475, 17.746], [3.302, 4.157, 18.126], [7.632, 0.703, 19.464], [3.279, 1.009, 18.123], [4.605, 7.735, 21.954], [10.186, 9.48, 23.768], [1.915, 0.899, 19.665], [3.202, 5.954, 20.104], [7.792, 9.353, 16.595], [5.674, 7.337, 19.336], [9.608, 9.192, 15.699], [9.507, 7.919, 13.953], [5.268, 7.388, 15.159], [0.984, 9.634, 19.179], [0.883, 1.267, 17.267], [9.062, 0.263, 17.801], [6.82, 0.348, 15.882], [4.746, 2.609, 18.712], [5.014, 7.424, 13.241], [4.568, 9.606, 18.37], [7.247, 7.846, 15.275], [4.241, 1.764, 13.371], [2.534, 2.51, 16.667], [7.517, 2.407, 17.968], [7.644, 5.996, 16.454], [0.802, 3.795, 17.458], [6.772, 9.467, 18.362], [8.881, 4.649, 17.802], [5.488, 9.549, 11.989], [7.207, 4.304, 15.485], [8.311, 3.636, 13.742], [3.35, 8.151, 11.245]]}, "run_times": ["melt and quench of 2 cells with the learned potential PET-MAD, 64 runs (166 atoms): 2,159 to 4,455 s each on 4 vCPUs (AMD EPYC, Intel Xeon).", "r²SCAN relaxation, 127 runs (166 atoms): 387 to 5,953 s each on 16 vCPUs (AMD EPYC, Intel Xeon).", "HSE06 single point, 4 runs (166 atoms): 468 to 1,099 s each on 16 vCPUs (AMD EPYC, Intel Xeon)."]}